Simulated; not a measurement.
{"formula": "Y2RhSi2", "space_group": "C2/m", "property": "orbital make-up of the electronic states", "method": {"name": "r²SCAN, with Löwdin's projections of the states", "program": "our DFT code", "known_error": "In our tests on 61 crystals, our DFT code and VASP agreed within 0.05 eV on a centre and 1 point on a share nine times in ten, but another choice of orbitals often changes a share by 10 to 60% of itself, and typically moves a centre by 0.1 eV, or by 0.3 for an early metal's d and 0.7 for a metal's p."}, "notes": ["Our DFT code projects the states on free atoms' orbitals, made orthogonal by Löwdin's method, and our own script averages over energy, so counts and shares are approximate.", "A shell's centre is the mean energy of the middle 80% of its filled states, over all its element's atoms, and its marks are the means around their 10% and 90% points. Its count includes its share of the bonds, so a formally empty shell has one too.", "Energies are from the Fermi level, and states are counted down to −12 eV, or −17 for Y 4d and Si 3p. A shell may have gaps between its marks, so its centre is a mean and needn't be a level. Weight in a distant band can pull a mark far out, and the centre too.", "Densities of states are of both spins, and are converged to about 5%, except beside narrow peaks and in dips. Those at the Fermi level are averaged over about 0.1 eV, so beside a steep edge they take in its tail.", "The rest of the states lies in shells that aren't named, such as most elements' outer s, or in no orbital, as between the atoms. Most metals' empty p shells aren't projected on, so their neighbours' counts and shares take in part of that weight.", "The d shell of Y is wide enough to take in part of the neighbours' states, so its weight in the filled states and at the Fermi level can be too high.", "The remaining notes are on the crystal's structure and ground state.", "r²SCAN can give a metal moments that are too large, or that the real one lacks, and can choose the wrong order."], "values": {"filled_shells": {"Y 4d": {"electrons_per_atom": 2.1, "centre_eV": -2.3, "lower_mark_eV": -6.9, "upper_mark_eV": -0.3}, "Rh 4d": {"electrons_per_atom": 8.4, "centre_eV": -3.05, "lower_mark_eV": -4.8, "upper_mark_eV": -1.3}, "Si 3p": {"electrons_per_atom": 2.9, "centre_eV": -3.0, "lower_mark_eV": -5.5, "upper_mark_eV": -0.9}}, "states_at_the_fermi_level_per_eV_per_atom": 0.4, "mean_states_per_eV_per_atom_in_ranges_from_the_fermi_level": {"−1.5 to 0 eV": 0.56, "−0.3 to 0 eV": 0.47, "0 to 0.3 eV": 0.5, "0 to 1.5 eV": 0.48}, "shares_at_the_fermi_level_percent": {"Y 4d": 49, "Rh 4d": 23, "Si 3p": 21, "the rest": 7}, "states_at_the_fermi_level_per_eV_per_atom_of_its_element": {"Y 4d": 0.49, "Rh 4d": 0.47, "Si 3p": 0.21}}, "structure": {"cell": {"a": 10.628, "b": 4.199, "c": 10.064, "beta": 119.04}, "sites": [["Y", "4i", 0.0031, 0, 0.1776], ["Y", "4i", 0.1861, 0, 0.6043], ["Rh", "4i", 0.2714, 0, 0.1205], ["Si", "4i", 0.3576, 0, 0.9352], ["Si", "4i", 0.4943, 0, 0.6231]], "relaxed_in": "r²SCAN", "starting_structure": "a calculated one from the Materials Project"}, "ground_state": {"method": "r²SCAN", "program": "our DFT code", "energy_above_hull_meV_per_atom": 0, "magnetic_order": "ferromagnetic"}, "notes_on_the_results": {"notes": ["Within 1.5 eV of the Fermi level the density of states, per eV and atom and averaged over about 0.1 eV, is highest (0.72) at −1.05 eV. Within 1.5 eV of the Fermi level it is lowest (0.33) at +1.15 eV."]}, "run_times": {"this_property": ["Our DFT code, r²SCAN single point with density of states (10 atoms, 9×9×9 k-mesh, 17×17×17 k-mesh for the density of states, spin-polarised): 10 min on 16 vCPUs (Intel Xeon)."]}}